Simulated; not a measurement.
{"formula": "RbLiTiCl6", "space_group": "P312", "property": "refractive index and optical absorption", "method": {"name": "r²SCAN+rVV10 by independent particles, moved to HSE06's gap, without excitons, local fields, phonons or spin–orbit coupling", "program": "dft", "known_error": "In our tests on 54 crystals with direct gaps over 1.2 eV, it missed the refractive index measured below the gap by 3% on average, while Abbe numbers were about a quarter too high, and absorption near the edge was often only half the measured."}, "notes": ["The onsets share the error of HSE06's gap. We have no test on such crystals, and in our tests on other compounds of early transition metals HSE06 was usually wider than the measured gap, mostly an edge of absorption, by 0.4 to 1.0 eV.", "The remaining notes are on the crystal's structure and ground state.", "The gap of a halide in r²SCAN+rVV10 is typically 25 to 35% too narrow, by our tests."], "structure": {"cell": {"a": 6.344, "c": 7.193}, "sites": [["Rb", "1a", 0, 0, 0], ["Li", "1d", "1/3", "2/3", 0.5], ["Ti", "1f", "2/3", "1/3", 0.5], ["Cl", "6l", 0.3778, 0.0203, 0.6893]], "relaxed_in": "r²SCAN+rVV10", "starting_structure": "a calculated one from the Alexandria database"}, "values": {"refractive_index_at_long_wavelengths": 1.8, "electronic_permittivity": 3.25, "refractive_index_at_589_nm": 1.87, "refractive_index_at_589_nm_by_polarisation": {"across c": 1.88, "along c": 1.86}, "birefringence_at_long_wavelengths": 0.014, "birefringence_at_589_nm": 0.023, "abbe_number": 14, "onset_of_direct_absorption_at_1_per_μm_eV": 3.7, "onset_above_band_gap_eV": 0.02, "onset_of_direct_absorption_at_10_per_μm_eV": 3.78, "direct_absorption_at_589_nm_per_μm": 0, "efficiency_of_an_ideal_solar_cell_0.5_μm_thick_by_direct_absorption_percent": 0.6}, "ground_state": {"method": "r²SCAN+rVV10", "program": "dft", "energy_above_hull_meV_per_atom": 46, "magnetic_order": "none"}, "notes_on_the_results": {"notes": ["Every transition is moved up by 1.05 eV, which makes the least direct gap 3.70 eV, as in HSE06. The band gap in HSE06 is 3.68 eV, and without phonons nothing is absorbed between the two.", "The transition across r²SCAN+rVV10's least direct gap, at M, is weak: its Kane energy 2|p|²/m is 0.07 eV, as a mean over polarisations (0.10 across c and 0.01 along c). The first transition at that point whose mean Kane energy is 1 eV or more lies 2.43 eV higher. But absorption is strong just above that gap, so the transition across the least direct gap doesn't describe the edge.", "The polarisations' onsets lie close together: their spread, from where one reaches 1 per μm to where all do, is 0.05 eV.", "Up to 11 eV, the mean ε₂, smoothed by 0.1 eV, has peaks of 5.0 at 4.4 eV, 3.7 at 6.1 eV and 3.4 at 7.4 eV."]}, "run_times": {"this_property": ["HSE06 single point with band energies (9 atoms, 4×4×4 k-mesh, bands at 2 k-points): 35 s on 16 vCPUs (Intel Xeon).", "r²SCAN+rVV10 single point with independent-particle optics (9 atoms, 81 k-points, 84 bands, k·p interpolation between the k-points): 23 s on 4 vCPUs (AMD EPYC).", "r²SCAN+rVV10 single point with independent-particle optics (9 atoms, 81 k-points, 1 k-point for the optics, 25 empty bands): 16 s on 4 vCPUs (AMD EPYC).", "Together these used 12 vCPU-minutes."]}}